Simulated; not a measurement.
{"material": "Sn(100) on Mo₅Si₃(101) (W₅Si₃ structure)", "family": "metal films on silicides and a germanide", "design": {"metal": "Sn(100)", "substrate": "Mo5Si3(101)"}, "interface": "Sn(100) on Mo₅Si₃(101) (W₅Si₃ structure)", "metal_structure": "β-tin", "model": "A clean film on a clean face, at 0 K. It is strained to a common cell with at least six of its atoms to a layer, and never to a smaller one or a multiple of that, even where the two lattices match, so it usually meets the face at many different sites. The work of adhesion is the work to part them, or twice the metal's surface energy if that is less. The contact angle follows from it by the Young–Dupré equation.", "method": "r²SCAN+rVV10 with PAW at 450 eV, in the DFT code. The learned potential PET-MAD searched for the face's reconstruction and the film's placing, and DFT relaxed the lowest that it found, with the ceramic's lower half held and the film's outer layers rigid. There is no dipole correction. Each material's crystal and surface energy, and an insulator's band edges, were calculated once beforehand, and aren't among this design's timed runs.", "check_against_measurements": {"summary": "No measurement of wetting was found for these crystals, so the values are unchecked. On insulating oxides and halides, the same method's changes were 0.73 J/m² off, against 0.84 for predicting none.", "properties": {}}, "known_limit": "The work to part is the strained film's, while the metal's surface energy is the unstrained one. The contact angle, the cap on the work of adhesion and any interface energy therefore mix the two, and may be biased where the strain changes the film's area by over 5%, as it does in this cell. The size of that bias wasn't calculated.", "warnings": ["To fit the cell, the film is strained by over 7% in one direction, far more than a thick film would hold. The work to part is that strained film's, while the metal's surface energy, which sets the contact angle and caps the work of adhesion, is the unstrained one."], "work_of_adhesion_J_per_m2": 1.19, "work_to_part_J_per_m2": 2.19, "work_to_part_before_sides_relax_J_per_m2": 2.68, "work_to_part_by_PET_MAD_J_per_m2": 1.85, "contact_angle_degrees": 0, "metal_surface_energy_J_per_m2": 0.59, "ceramic_surface_energy_mean_of_both_faces_J_per_m2": 2.74, "first_layer_above_highest_ceramic_atom_angstrom": 1.92, "first_layer_to_nearest_ceramic_atom": {"Sn–Mo": {"least_angstrom": 2.73, "mean_angstrom": 2.91}, "Sn–Si": {"least_angstrom": 2.7, "mean_angstrom": 3.14}}, "in_the_top_angstrom_of_a_cell_of_the_bare_face": "4 Mo and 3 Si", "area_angstrom2": 103.9, "film_principal_strains": [0.017, -0.0801], "angle_as_laid_between_film_shortest_in_plane_bond_and_face_shortest_repeat_degrees": 25.2, "k_mesh": [3, 3, 1], "crystals": ["Mo₅Si₃ is indexed in I4/mcm, with a = 9.626 Å, c = 4.884 Å, as DFT relaxed it. It started from the Crystallography Open Database's entry 1537674, which PET-MAD relaxed first."], "structure_relaxed_by_PET_MAD": {"cell_angstrom": [[6.407, 7.184, 0.0], [-8.056, 7.184, 0.0], [0.0, 0.0, 29.628]], "elements": ["Mo", "Mo", "Si", "Si", "Mo", "Mo", "Mo", "Mo", "Si", "Si", "Mo", "Mo", "Si", "Si", "Mo", "Mo", "Mo", "Mo", "Si", "Si", "Mo", "Mo", "Mo", "Mo", "Si", "Si", "Mo", "Mo", "Si", "Si", "Mo", "Mo", "Mo", "Mo", "Si", "Si", "Mo", "Mo", "Mo", "Mo", "Si", "Si", "Mo", "Mo", "Si", "Si", "Mo", "Mo", "Mo", "Mo", "Si", "Si", "Mo", "Mo", "Mo", "Mo", "Si", "Si", "Mo", "Mo", "Si", "Si", "Mo", "Mo", "Sn", "Sn", "Sn", "Sn", "Sn", "Sn", "Sn", "Sn", "Sn", "Sn", "Sn", "Sn", "Sn", "Sn", "Sn", "Sn", "Sn", "Sn", "Sn", "Sn", "Sn", "Sn", "Sn", "Sn", "Sn", "Sn", "Sn", "Sn", "Sn", "Sn", "Sn", "Sn", "Sn", "Sn", "Sn", "Sn", "Sn", "Sn", "Sn", "Sn", "Sn", "Sn", "Sn", "Sn", "Sn", "Sn", "Sn", "Sn"], "positions_angstrom": [[0.215, 2.797, 5.5], [-0.61, 9.981, 5.5], [3.582, 5.387, 5.701], [-3.649, 5.387, 5.701], [5.658, 6.907, 6.023], [-1.574, 6.907, 6.023], [1.06, 5.315, 5.846], [0.235, 12.499, 5.846], [-2.97, 9.068, 5.702], [4.262, 9.068, 5.702], [-5.254, 10.18, 6.24], [1.978, 10.18, 6.24], [-6.472, 7.928, 6.118], [0.76, 7.928, 6.118], [-2.393, 11.458, 6.687], [-1.568, 4.274, 6.687], [-4.236, 7.41, 7.247], [2.996, 7.41, 7.247], [0.738, 3.684, 7.829], [-0.086, 10.868, 7.829], [-1.333, 8.668, 7.934], [-0.509, 1.484, 7.934], [0.332, 6.184, 8.036], [-6.899, 6.184, 8.036], [-3.673, 9.754, 8.097], [-2.848, 2.569, 8.097], [2.993, 4.809, 8.265], [-4.238, 4.809, 8.265], [4.981, 6.298, 8.513], [-2.25, 6.298, 8.513], [-6.049, 8.956, 8.852], [1.182, 8.956, 8.852], [-2.177, 11.297, 9.506], [-1.366, 4.106, 9.484], [2.09, 6.804, 9.935], [-5.166, 6.787, 9.941], [-3.143, 8.294, 10.098], [4.101, 8.331, 10.111], [-0.473, 6.929, 10.303], [-1.32, 14.133, 10.334], [-4.527, 10.487, 10.286], [2.681, 10.475, 10.313], [1.211, 4.422, 10.365], [0.351, 11.604, 10.391], [-0.095, 2.257, 10.675], [-0.924, 9.406, 10.64], [4.074, 5.686, 11.023], [-3.17, 5.672, 11.018], [-5.869, 8.85, 11.686], [1.3, 8.846, 11.722], [-1.741, 12.312, 12.046], [-0.861, 5.055, 11.895], [-2.972, 10.106, 12.277], [-2.235, 2.945, 12.378], [-1.327, 7.588, 12.593], [-0.493, 0.517, 12.623], [2.832, 4.058, 12.542], [-4.514, 4.083, 12.532], [1.386, 6.126, 12.603], [-5.891, 6.168, 12.62], [-3.832, 7.609, 12.518], [3.392, 7.664, 12.493], [0.482, 3.271, 13.066], [-0.482, 10.362, 13.072], [4.979, 12.462, 14.523], [0.536, 15.821, 14.543], [2.729, 10.005, 14.978], [-1.333, 13.419, 14.946], [6.964, 15.11, 14.698], [2.985, 18.332, 15.006], [1.909, 12.979, 15.144], [5.574, 9.25, 15.144], [-0.2, 10.806, 15.752], [3.591, 6.834, 15.08], [3.86, 15.573, 15.024], [7.906, 11.824, 15.243], [3.661, 15.174, 18.163], [7.72, 11.637, 18.193], [1.522, 12.824, 18.172], [5.602, 9.244, 18.161], [-0.713, 10.258, 18.444], [3.469, 6.867, 18.214], [4.813, 12.416, 18.152], [0.764, 15.998, 18.171], [2.672, 10.034, 18.19], [-1.374, 13.602, 18.127], [6.955, 14.773, 17.934], [2.874, 18.395, 18.103], [4.526, 12.095, 21.195], [0.498, 15.687, 21.195], [2.39, 9.7, 21.195], [-1.638, 13.292, 21.195], [6.661, 14.49, 21.195], [2.633, 18.082, 21.195], [1.978, 13.292, 21.195], [6.006, 9.7, 21.195], [-0.158, 10.898, 21.195], [3.87, 7.305, 21.195], [4.113, 15.687, 21.195], [8.141, 12.095, 21.195], [3.579, 15.088, 24.128], [7.607, 11.496, 24.128], [1.444, 12.694, 24.128], [5.472, 9.102, 24.128], [-0.692, 10.299, 24.128], [3.336, 6.707, 24.128], [5.059, 12.694, 24.128], [1.031, 16.286, 24.128], [2.924, 10.299, 24.128], [-1.104, 13.891, 24.128], [7.195, 15.088, 24.128], [3.167, 18.68, 24.128]]}, "structure_relaxed_by_DFT": {"cell_angstrom": [[6.407, 7.184, 0.0], [-8.056, 7.184, 0.0], [0.0, 0.0, 29.628]], "elements": ["Mo", "Mo", "Si", "Si", "Mo", "Mo", "Mo", "Mo", "Si", "Si", "Mo", "Mo", "Si", "Si", "Mo", "Mo", "Mo", "Mo", "Si", "Si", "Mo", "Mo", "Mo", "Mo", "Si", "Si", "Mo", "Mo", "Si", "Si", "Mo", "Mo", "Mo", "Mo", "Si", "Si", "Mo", "Mo", "Mo", "Mo", "Si", "Si", "Mo", "Mo", "Si", "Si", "Mo", "Mo", "Mo", "Mo", "Si", "Si", "Mo", "Mo", "Mo", "Mo", "Si", "Si", "Mo", "Mo", "Si", "Si", "Mo", "Mo", "Sn", "Sn", "Sn", "Sn", "Sn", "Sn", "Sn", "Sn", "Sn", "Sn", "Sn", "Sn", "Sn", "Sn", "Sn", "Sn", "Sn", "Sn", "Sn", "Sn", "Sn", "Sn", "Sn", "Sn", "Sn", "Sn", "Sn", "Sn", "Sn", "Sn", "Sn", "Sn", "Sn", "Sn", "Sn", "Sn", "Sn", "Sn", "Sn", "Sn", "Sn", "Sn", "Sn", "Sn", "Sn", "Sn", "Sn", "Sn"], "positions_angstrom": [[0.215, 2.797, 5.5], [-0.61, 9.981, 5.5], [3.582, 5.387, 5.701], [-3.649, 5.387, 5.701], [5.658, 6.907, 6.023], [-1.574, 6.907, 6.023], [1.06, 5.315, 5.846], [0.235, 12.499, 5.846], [-2.97, 9.068, 5.702], [4.262, 9.068, 5.702], [-5.254, 10.18, 6.24], [1.978, 10.18, 6.24], [-6.472, 7.928, 6.118], [0.76, 7.928, 6.118], [-2.393, 11.458, 6.687], [-1.568, 4.274, 6.687], [-4.236, 7.41, 7.247], [2.996, 7.41, 7.247], [0.738, 3.684, 7.829], [-0.086, 10.868, 7.829], [-1.333, 8.668, 7.934], [-0.509, 1.484, 7.934], [0.332, 6.184, 8.036], [-6.899, 6.184, 8.036], [-3.673, 9.754, 8.097], [-2.848, 2.569, 8.097], [2.993, 4.809, 8.265], [-4.238, 4.809, 8.265], [4.981, 6.298, 8.513], [-2.25, 6.298, 8.513], [-6.049, 8.956, 8.852], [1.182, 8.956, 8.852], [-2.188, 11.3, 9.515], [-1.37, 4.1, 9.502], [2.054, 6.79, 9.902], [-5.192, 6.766, 9.937], [-3.181, 8.264, 10.084], [4.073, 8.301, 10.099], [-0.512, 6.909, 10.318], [-1.33, 14.133, 10.332], [-4.543, 10.471, 10.276], [2.667, 10.458, 10.311], [1.182, 4.389, 10.373], [0.322, 11.568, 10.403], [-0.148, 2.252, 10.735], [-0.981, 9.374, 10.64], [4.045, 5.674, 11.013], [-3.2, 5.622, 11.009], [-5.882, 8.838, 11.679], [1.281, 8.818, 11.687], [-1.754, 12.283, 12.027], [-0.897, 5.047, 11.955], [-3.012, 10.072, 12.276], [-2.286, 2.935, 12.38], [-1.381, 7.55, 12.629], [-0.518, 0.477, 12.626], [2.825, 4.042, 12.54], [-4.547, 4.047, 12.561], [1.413, 6.143, 12.483], [-5.905, 6.161, 12.629], [-3.858, 7.576, 12.499], [3.404, 7.657, 12.516], [0.492, 3.291, 13.076], [-0.51, 10.314, 13.024], [4.895, 12.463, 14.637], [0.585, 15.868, 14.591], [2.773, 9.982, 15.038], [-1.334, 13.415, 14.934], [6.966, 15.122, 14.617], [2.968, 18.362, 14.973], [1.962, 13.068, 15.116], [5.615, 9.213, 15.131], [-0.08, 10.864, 15.661], [3.589, 6.878, 15.091], [3.793, 15.589, 15.032], [7.943, 11.901, 15.183], [3.697, 15.198, 18.08], [7.781, 11.654, 18.111], [1.568, 12.866, 18.085], [5.646, 9.254, 18.091], [-0.638, 10.29, 18.334], [3.507, 6.886, 18.112], [4.86, 12.426, 17.856], [0.777, 16.014, 17.99], [2.72, 10.064, 18.094], [-1.335, 13.622, 18.03], [6.992, 14.816, 17.787], [2.938, 18.414, 18.005], [4.545, 12.106, 21.088], [0.517, 15.698, 21.088], [2.409, 9.712, 21.088], [-1.619, 13.304, 21.088], [6.68, 14.501, 21.088], [2.652, 18.093, 21.088], [1.997, 13.304, 21.088], [6.025, 9.711, 21.088], [-0.139, 10.909, 21.088], [3.889, 7.317, 21.088], [4.132, 15.698, 21.088], [8.16, 12.106, 21.088], [3.598, 15.1, 24.022], [7.626, 11.508, 24.022], [1.463, 12.705, 24.022], [5.491, 9.113, 24.022], [-0.673, 10.31, 24.022], [3.355, 6.718, 24.022], [5.078, 12.705, 24.022], [1.051, 16.297, 24.022], [2.943, 10.31, 24.022], [-1.085, 13.902, 24.022], [7.214, 15.1, 24.022], [3.186, 18.692, 24.022]]}, "work_of_adhesion_is_capped": "The calculated work to part is larger than the metal's own work of cohesion, so the work of adhesion is the latter. The work to part is the interface's, and a margin of under about 0.1 J/m² doesn't settle which would break first.", "notes_on_the_results": {"warnings": ["The ceramic's highest atom, from which the height is taken, is one Mo that stands 0.21 Å higher than the top of the bare face. It needn't have risen alone."]}, "run_times": ["search of a film's placings with PET-MAD (112 atoms): 92 s on 16 vCPUs (AMD EPYC).", "r²SCAN+rVV10 relaxation of a slab, 5 runs (48 to 112 atoms): 51 to 623 s each on 16 vCPUs (AMD EPYC)."]}